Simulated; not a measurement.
{"formula": "Ba3In2O5Se", "space_group": "P4/mmm", "property": "Seebeck coefficient against doping and temperature", "of": {"carriers": "electrons"}, "method": {"name": "Boltzmann equation at a constant relaxation time, on HSE06's bands with spin–orbit coupling, as our own script fitted them to its levels and r²SCAN's", "program": "The DFT code and BoltzTraP2 26.3.1", "known_error": "In our tests on 16 doped crystals with gaps under 1 eV in r²SCAN, it missed 66 measured coefficients by 20 μV/K in the median, and nine in ten by under 70. Our checks add no k-points between the lines that a note describes, so a value can occasionally be off by several times what they show, above all where many bands cross near an edge, as in a supercell."}, "notes": ["Each mass is that of one parabolic band with as many electrons and the same conductivity or Seebeck coefficient.", "The values without an axis are for grains of all orientations side by side.", "While one sign of carrier conducts, the coefficient depends on how the relaxation time changes with energy, and not on its length. The second set of values has scattering in proportion to the density of states, which in doped crystals missed measurements by more, nearly always falling short, and sometimes had the wrong sign.", "The highest power factor is sought among the dopings of 10¹⁷ to 10²¹ per cm³ that give the coefficient the carriers' own sign, and leave the Fermi level within 0.5 eV of the gap.", "Doping only moves the Fermi level in the static crystal's bands, which is crude at 10²¹ per cm³. Phonon drag and polarons are left out, and whether the crystal can be so doped or so heated isn't calculated.", "The remaining notes are on the crystal's structure and ground state.", "The gap of an oxide of Zn, Cd, In or tetravalent Sn in r²SCAN is often half the real one."], "caution": "Some of these results are doubtful; see the notes after them.", "values": {"net_doping_per_cm3": [1e+18, 1e+19, 1e+20, 1e+21], "seebeck_coefficient_microvolt_per_K": {"300 K": [-307, -131, -35, null], "600 K": [-397, -208, -68, null], "900 K": [-452, -258, -98, null]}, "seebeck_coefficient_with_scattering_by_density_of_states_microvolt_per_K": {"300 K": [-262, -95, -18, null], "600 K": [-348, -162, -38, null], "900 K": [-400, -208, -58, null]}, "seebeck_coefficient_by_axis_microvolt_per_K": {"a": {"300 K": [-308, -131, -35, null], "600 K": [-398, -208, -69, null], "900 K": [-452, -259, -99, null]}, "c": {"300 K": [-307, -130, -34, null], "600 K": [-396, -207, -67, null], "900 K": [-450, -257, -96, null]}}, "conductivity_over_relaxation_time_1e18_per_ohm_m_s": {"300 K": [0.12, 1.2, 10, null], "600 K": [0.11, 1.1, 10, null], "900 K": [0.11, 1.1, 9.8, null]}, "conductivity_over_relaxation_time_by_axis_1e18_per_ohm_m_s": {"a": {"300 K": [0.12, 1.1, 10, null], "600 K": [0.11, 1.1, 9.9, null], "900 K": [0.11, 1.1, 9.7, null]}, "c": {"300 K": [0.12, 1.2, 10, null], "600 K": [0.12, 1.1, 10, null], "900 K": [0.11, 1.1, 9.9, null]}}, "undoped_seebeck_coefficient_microvolt_per_K": {"900 K": -558}, "undoped_seebeck_coefficient_with_scattering_by_density_of_states_microvolt_per_K": {"900 K": -749}, "undoped_seebeck_coefficient_by_axis_microvolt_per_K": {"a": {"900 K": -450}, "c": {"900 K": -817}}, "undoped_conductivity_over_relaxation_time_1e18_per_ohm_m_s": {"900 K": 0.0018}, "undoped_conductivity_over_relaxation_time_by_axis_1e18_per_ohm_m_s": {"a": {"900 K": 0.0019}, "c": {"900 K": 0.0016}}, "undoped_carriers_of_each_sign_per_cm3": {"900 K": 1.4e+16}, "fermi_level_above_the_conduction_band_bottom_eV": {"300 K": [-0.02, 0.06, 0.31, null], "600 K": [-0.11, 0.03, 0.3, null], "900 K": [-0.21, -0.02, 0.29, null]}, "conductivity_mass_in_electron_masses": {"300 K": [0.24, 0.24, 0.28, null], "600 K": [0.25, 0.25, 0.28, null], "900 K": [0.26, 0.26, 0.29, null]}, "seebeck_mass_in_electron_masses": {"300 K": [0.23, 0.23, 0.25, null], "600 K": [0.24, 0.24, 0.25, null], "900 K": [0.24, 0.24, 0.25, null]}, "highest_power_factor_over_relaxation_time_1e10_W_per_m_K2_s": {"300 K": 2.0, "600 K": 5.5, "900 K": 9.9}, "doping_at_that_power_factor_per_cm3": {"300 K": 1e+19, "600 K": 3e+19, "900 K": 5e+19}, "seebeck_coefficient_at_that_power_factor_microvolt_per_K": {"300 K": -134, "600 K": -134, "900 K": -136}, "gap_of_these_bands_eV": 1.31}, "structure": {"cell": {"a": 4.224, "c": 11.701}, "sites": [["Ba", "1a", 0, 0, 0], ["Ba", "2g", 0, 0, 0.3453], ["In", "2h", 0.5, 0.5, 0.1772], ["O", "1c", 0.5, 0.5, 0], ["O", "4i", 0, 0.5, 0.2004], ["Se", "1d", 0.5, 0.5, 0.5]], "relaxed_in": "r²SCAN", "starting_structure": "a calculated one, made by putting other elements into a structure from the Materials Project or the Crystallography Open Database and relaxing it with the learned potential PET-OMat"}, "ground_state": {"method": "r²SCAN", "program": "dft", "energy_above_hull_meV_per_atom": 0, "magnetic_order": "none"}, "notes_on_the_results": {"notes": ["The bands are r²SCAN's, corrected by a fit to HSE06's own levels at 48 k-points. Near the edges the fit misses a point that is left out of it by about 1 meV, on average.", "The bands have a gap of 1.31 eV, against a gap of 0.80 eV in r²SCAN with spin–orbit coupling.", "Within 0.3 eV of their bottom, the conduction bands have minima at Γ (one valley).", "The sums count the calculated bands' states within 1.2 eV of the band edges, with BoltzTraP2's limit on the Fermi function's argument (fd._FD_XMAX) set to 60. For the second set, our script finds the mean squared velocity at each energy in bins of 0.005 meV, on up to eight randomly shifted k-meshes.", "BoltzTraP2 interpolated the bands from 380 k-points that symmetry leaves distinct, and misses further points near the edges by about 1 meV. The crystal's lattice planes lie up to 11.7 Å apart, so each k-point near a band edge was put on a line of 16 across the zone, at right angles to those planes. As a check, the sums were repeated with lines of half as many, and with a Fourier series that is smoother from one line to the next, each time with other random shifts. That changes the given tables of Seebeck coefficients and conductivities by 1% or less, with a coefficient's size taken as at least 86 μV/K and at most 500.", "The undoped values hang on the gap, and the coefficient above all on the assumption that electrons and holes have the same relaxation time. At 900 K they hold only for a perfect crystal, since a real one's defects can outnumber so few carriers. At 300 and 600 K so few carriers cross the gap that they aren't given.", "A null Seebeck coefficient at one doping is where the Fermi level would lie over 0.5 eV beyond the gap, which wasn't calculated."]}, "run_times": {"this_property": ["r²SCAN+SOC single point with band energies, 5 runs (11 atoms, 100 k-points): from 8 s (bands at 6 k-points) to 24 s (bands at 71 k-points) on 16 vCPUs (AMD EPYC), summing to 64 s.", "Gaussian-process model of a hybrid's correction to the bands, 3 runs: 1 s each on 4 vCPUs (Intel Xeon), summing to 3 s.", "HSE06+SOC single point with band energies, 2 runs (11 atoms, 16 k-points, light settings): 59 s (bands at 19 k-points) and 98 s (bands at 23 k-points) on 16 vCPUs (AMD EPYC).", "r²SCAN+SOC single point with band energies, 2 runs (11 atoms, 100 k-points, bands at 138 k-points): 27 to 61 s each on 16 vCPUs (Intel Xeon).", "BoltzTraP2, band interpolation and Boltzmann transport, 3 runs (11 atoms, 5 bands): from 6 s (210 irreducible k-points) to 11 s (380 irreducible k-points) on 4 vCPUs (AMD EPYC), summing to 26 s.", "BoltzTraP2, band interpolation and search for valleys (11 atoms, 5 bands, 110 irreducible k-points): 3 s on 4 vCPUs (AMD EPYC).", "Together these used 85 vCPU-minutes."]}}